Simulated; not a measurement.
{"formula": "CoFeF6", "space_group": "P-1", "property": "effective masses", "method": {"name": "r²SCAN+U without spin–orbit coupling or phonons, as the bare bands' conductivity masses, averaged over each edge's carriers at 300 K", "program": "The DFT code and BoltzTraP2 26.3.1"}, "notes": ["A carrier's mass is the harmonic mean over directions.", "The distance to the next band is the least at one k-point, among the states within 0.1 eV of the edge.", "A density-of-states mass is that of one band with both spins which would hold as many carriers.", "The moments are held in their order, which a real crystal may have lost at 300 K. Another order, even of nearly the same energy, can halve or double a heavy mass.", "Values are capped at 50 mₑ. A heavier mass is only rough, and the interpolation's noise can make it far too light.", "These masses can depend strongly on the U, and with the same U two codes differed by a quarter in one of our tests. Real carriers in such a crystal may hop as small polarons, which are left out.", "Coordinates of k are in the reciprocal axes of the conventional cell.", "The remaining notes are on the crystal's structure and ground state.", "In our tests on five chlorides and bromides, the gap in r²SCAN with a U was up to 1.5 eV too narrow. We have tested no fluoride, whose gap may be several eV too narrow.", "r²SCAN+U can choose the wrong magnetic order, or give one to a crystal that really has none.", "With a U, an order of the d orbitals can distort a crystal far more than it really does."], "caution": "Some of these results are doubtful; see the notes after them.", "values": {"electron_mass_mₑ": 21, "electron_masses_by_direction_mₑ": {"at 20° from the normal to the ac plane": 11, "at 20° from a": 26, "at 19° from the normal to the ab plane": "over 50"}, "electron_density_of_states_mass_mₑ": 11, "effective_density_of_conduction_states_at_300_K_per_cm3": 9.6e+20, "conduction_bottom_at": "zone-boundary point k = (0.5, 0.5, 0.5)", "distance_to_the_next_conduction_band_of_its_spin_eV": 0.17, "distance_to_the_conduction_bottom_of_the_other_spin_eV": 1.48, "hole_mass_mₑ": 7.9, "hole_masses_by_direction_mₑ": {"along [1−1−1]": 3.6, "at 11° from a": 16, "at 12° from [01−1]": 22}, "hole_density_of_states_mass_mₑ": 8.8, "effective_density_of_valence_states_at_300_K_per_cm3": 6.5e+20, "valence_top_at": "Γ", "distance_to_the_next_valence_band_of_its_spin_eV": 0.32, "distance_to_the_valence_top_of_the_other_spin_eV": 0.41}, "structure": {"cell": {"a": 5.015, "b": 5.047, "c": 5.318, "alpha": 62.34, "beta": 62.09, "gamma": 60.72}, "sites": [["Co", "1a", 0, 0, 0], ["Fe", "1h", 0.5, 0.5, 0.5], ["F", "2i", 0.1357, 0.3572, 0.7534], ["F", "2i", 0.2448, 0.8586, 0.2522], ["F", "2i", 0.3641, 0.7505, 0.7486]], "relaxed_in": "r²SCAN+U (U = 2.3 eV on Co and 2.5 eV on Fe)", "starting_structure": "a calculated one from the Open Quantum Materials Database"}, "ground_state": {"method": "r²SCAN+U", "program": "dft", "energy_above_hull_meV_per_atom": 2, "magnetic_order": "ferrimagnetic"}, "notes_on_the_results": {"notes": ["Electrons, whose edge lies at the zone-boundary point k = (0.5, 0.5, 0.5): 10.9 mₑ at 20° from the normal to the ac plane, 26.5 at 20° from a and 60 at 19° from the normal to the ab plane, with a harmonic mean of 20.5. Their density-of-states mass, that of one band with both spins which would hold as many carriers as all their valleys do, is 11.4 mₑ. At the edge's own wavevector, the next band of its spin lies 0.24 eV higher. Among the states within 0.1 eV of the edge, that vertical distance falls to about 0.17 eV. The other spin's edge lies about 1.48 eV higher.", "The gap of these bands, 2.28 eV, is well under HSE06's, 3.86, but HSE06 can overstate the gaps of such compounds, so either may be the nearer.", "The remaining notes are on the crystal's structure and ground state.", "The crystal's relaxation began in space group R-3 with 8 atoms in the primitive cell, and didn't keep that symmetry."], "on_the_method": {"known_error": "We have no test on magnets or on bands as narrow as its electrons' and holes', whose masses depend strongly on the functional and the U, and whose real carriers often hop as small polarons."}}, "run_times": {"this_property": ["r²SCAN+U single point with band energies, 4 runs (8 atoms, 448 k-points, spin-polarised): from 21 s (bands at 320 k-points) to 33 s (bands at 260 k-points) on 16 vCPUs (AMD EPYC), summing to 99 s.", "BoltzTraP2, band interpolation and Boltzmann transport (8 atoms, 6 bands, 525 irreducible k-points): 9 s on 4 vCPUs (Intel Xeon).", "Together these used 27 vCPU-minutes."]}}